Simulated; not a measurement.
{"formula": "ZrTiN2", "space_group": "R-3m", "property": "Bader charges", "method": {"name": "r²SCAN, with Bader's analysis of the density", "program": "our DFT code", "known_error": "In our tests on over 100 crystals, our DFT code's and VASP's mean charges of an element differed by 0.01 e in the median, and by about 0.3 e at most, in perchlorates, where our DFT code's match a calculation with all the electrons."}, "notes": ["A Bader charge is not an oxidation state: in a salt it's usually smaller, and in an alloy it also counts how the atoms share the space.", "Our own script averages the atoms' charges, and gives any maximum of the density on a bond between two like atoms of a non-metal or metalloid to those atoms.", "Electrons between the atoms, as in an electride, count as an atom's unless the density has a maximum there."], "caution": "The crystal's structure or ground state is in some doubt; see the notes after the results.", "structure": {"cell": {"a": 3.129, "c": 15.261}, "sites": [["Zr", "3a", 0, 0, 0], ["Ti", "3b", 0, 0, 0.5], ["N", "6c", 0, 0, 0.2445]], "relaxed_in": "r²SCAN", "starting_structure": "a calculated one from the Materials Project"}, "values": {"mean_charges_e": {"Zr": 1.98, "Ti": 1.82, "N": -1.9}, "mean_basin_volumes_Å3": {"Zr": 11.0, "Ti": 8.1, "N": 12.0}}, "ground_state": {"method": "r²SCAN", "program": "our DFT code", "energy_above_hull_meV_per_atom": 60, "magnetic_order": "none"}, "notes_on_the_results": {"notes": ["The remaining notes are on the crystal's structure and ground state.", "Learned potentials relaxed some other structures of this formula and put them higher, and DFT didn't calculate them, so one may still be lower."]}, "run_times": {"this_property": ["Our DFT code, r²SCAN single point with Bader charges (4 atoms, 5,324 k-points): 10 s on 4 vCPUs (AMD EPYC)."]}}